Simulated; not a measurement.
{"formula": "ZnMnCr4Te8", "space_group": "F-43m", "property": "dielectric response", "method": {"name": "PBEsol+U (U = 2.8 eV on Cr and 3.9 eV on Mn) perturbation theory, at 0 K", "program": "dft", "known_error": "In our tests of PBEsol on magnetic insulators, nearly all with a U, the electronic permittivity was typically 17% above the measured one (17 crystals, whose mean errors ran from 5 to 40%), and the static one typically 15% off, mostly too high, and at worst by about 43% (19, many measured at room temperature)."}, "notes": ["The values leave out spin–orbit coupling.", "The remaining notes are on the crystal's structure and ground state.", "r²SCAN+rVV10 can choose the wrong magnetic order, or give one to a crystal that really has none."], "caution": "The crystal's structure or ground state is in some doubt; see the notes after the results.", "structure": {"cell": {"a": 11.404}, "sites": [["Zn", "4a", 0, 0, 0], ["Mn", "4c", 0.25, 0.25, 0.25], ["Cr", "16e", 0.6251, 0.6251, 0.6251], ["Te", "16e", 0.3852, 0.3852, 0.3852], ["Te", "16e", 0.8658, 0.8658, 0.8658]], "relaxed_in": "r²SCAN+rVV10", "starting_structure": "a guess, made by putting other elements into another crystal's structure, and relaxing or resizing it with learned potentials"}, "values": {"static_permittivity": null, "electronic_permittivity": null, "ionic_permittivity": null, "refractive_index": null, "principal_refractive_indices": null, "birefringence": null, "reflectance_below_the_gap": null, "electronic_polarisability_Å3_per_formula_unit": null, "static_permittivity_tensor": null, "electronic_permittivity_tensor": null, "born_charges_e": null, "infrared_active_frequencies_cm-1": null, "permittivity_that_each_adds": null, "other_optical_frequencies_cm-1": null, "highest_polar_longitudinal_frequency_cm-1": null}, "ground_state": {"method": "r²SCAN+rVV10", "program": "dft", "energy_above_hull_meV_per_atom": 0, "magnetic_order": "ferromagnetic"}, "notes_on_the_results": {"notes": ["No permittivity is given. In r²SCAN+rVV10 the gap is under 0.3 eV, so the crystal was relaxed again in PBEsol+U, with a U of 2.8 eV on Cr and 3.9 eV on Mn. These results are for that crystal, and the structure that is given is the one from which it began. The new cell is 0.7% larger. In PBEsol+U the crystal has no gap, so it screens a steady field completely.", "The remaining notes are on the crystal's structure and ground state.", "The gap depends on the magnetic order: on the k-points of the final runs in r²SCAN+rVV10, an order with opposed spins at +14.5 meV per Mn or Cr atom has a gap about 0.4 eV wider than the given order's.", "Calculated moments can open a gap as narrow as this crystal's in one that is really a metal, as r²SCAN's do in TaSe₂, though a real gap may also be wider."]}, "run_times": {"this_property": ["r²SCAN+U+rVV10 single point, 12 runs (14 atoms, spin-polarised): from 13 s (16 k-points, light settings) to 48 s (3×3×3 k-mesh) on 4 vCPUs (AMD EPYC), summing to 5.9 min.", "r²SCAN+U+rVV10 single point (14 atoms, 6×6×6 k-mesh, spin-polarised): 19 s on 16 vCPUs (AMD EPYC).", "r²SCAN+U+rVV10 search for the lowest filling of the orbitals, 2 runs (14 atoms, 2×2×2 k-mesh, spin-polarised, light settings): 26 to 37 s each on 4 vCPUs (AMD EPYC).", "r²SCAN+U+rVV10 relaxation (14 atoms, 5×5×5 k-mesh, spin-polarised, 4 steps): 18 s on 16 vCPUs (AMD EPYC).", "PBEsol+U single point, 13 runs (14 atoms, spin-polarised): from 9 s (16 k-points, light settings) to 41 s (3×3×3 k-mesh) on 4 vCPUs (AMD EPYC), summing to 5.2 min.", "PBEsol+U search for the lowest filling of the orbitals, 2 runs (14 atoms, 2×2×2 k-mesh, spin-polarised, light settings): 9 s to 1.9 min each on 4 vCPUs (AMD EPYC).", "PBEsol+U relaxation (14 atoms, 5×5×5 k-mesh, spin-polarised, 4 steps): 19 s on 16 vCPUs (AMD EPYC).", "PBEsol+U single point with band energies (14 atoms, 6×6×6 k-mesh, bands at 29 k-points, spin-polarised): 21 s on 16 vCPUs (AMD EPYC).", "PBEsol+U single point with band energies (14 atoms, 6×6×6 k-mesh, bands at 2 k-points, spin-polarised): 38 s on 4 vCPUs (AMD EPYC).", "Together these used 80 vCPU-minutes."]}}